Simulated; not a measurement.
{"formula": "RbTlPuSe3", "space_group": "P2_1/m", "property": "relaxed structure and formation energy", "method": {"name": "r²SCAN+rVV10", "program": "dft", "known_error": "On compounds of Pa to Cm in our tests, with or without rVV10, it missed over 50 measured formation enthalpies by 0.07 to 0.08 eV per atom and 147 volumes by 2.2% on average."}, "notes": ["A learned potential took the relaxation's first steps, and DFT finished it. No distortion of lower symmetry was looked for, except any that an order of spins or orbitals brings, so the crystal may be unstable against one.", "The values with spin–orbit coupling rest on a further run, with no atom moved and the spins started along c. All the others leave it out. With Pa to Cm we haven't tested the coupling's effect on the formation energy against measurement, and it can differ much between functionals and between programs.", "The hull is built from a list of measured and predicted phases of these elements, in the same method. Most of those were relaxed by a learned potential and then loosely by DFT, which in a few left the potential's cell as it was.", "In our tests the cohesive energies of Th to Cm missed by up to 1 eV per atom.", "Without spin–orbit coupling, which lowers free atoms of Tl, Pb, Bi and Po, the cohesive energy is too high.", "The density takes Pu's mass number as 244.", "A label such as Se1 counts that element's sites, in the structure's order.", "The formation energy is relative to bcc Rb, hcp Tl, distorted δ-Pu (not its usual form, antiferromagnetic in r²SCAN+rVV10, unlike the real metal) and trigonal Se.", "Our list of phases has no other structure of this formula, so none was compared.", "A partly filled 5f shell has several states in r²SCAN, and a calculation can end in one that is up to 0.1 eV per atom above the lowest, with another gap and another ranking of the magnetic orders.", "The moments on plutonium are the spins alone, without the orbital moment, which opposes the spin and is usually as large or larger. The real moments on plutonium, and their order, may be quite different, or they may vanish. With five 5f electrons plutonium's real moment is about 1 μB at most, and with six it is zero, so a larger spin here doesn't mean a larger real moment.", "Plutonium has no stable isotope, so this crystal is radioactive.", "r²SCAN+rVV10 can choose the wrong magnetic order, or give one to a crystal that really has none."], "caution": "Some of these results are doubtful; see the notes after them.", "values": {"formation_energy_eV_per_atom": -1.315, "energy_above_hull_meV_per_atom": 31, "cohesive_energy_eV_per_atom": 3.81, "band_gap_eV": 0.37, "gap_is_direct": false, "least_direct_gap_eV": 0.49, "density_g_per_cm3": 6.74, "volume_Å3_per_atom": 31.65, "magnetic_order": "antiferromagnetic", "kind_of_order_is_decided_in_this_method": true, "net_moment_μB_per_formula_unit": 0.0, "formation_energy_with_spin_orbit_eV_per_atom": -1.305, "band_gap_with_spin_orbit_eV": 0.3, "dimensions_of_bonding": 2, "is_polar": false, "nearest_neighbours_Å": {"Pu–Se": 2.71, "Tl–Se": 3.03, "Rb–Se": 3.34}, "neighbours": {"Rb": "6 Se at 3.34 to 3.64 Å", "Tl": "6 Se (3 at 3.03 to 3.06 and 3 at 3.57 to 3.58 Å)", "Pu": "6 Se at 2.71 to 2.92 Å [PuSe₆ octahedron, angles 83 to 99°]", "Se1": "1 Pu at 2.71 Å, 3 Tl (2 at 3.06 and 1 at 3.58 Å) and 2 Rb at 3.34 Å", "Se2": "2 Pu at 2.82 Å, 3 Tl (1 at 3.03 and 2 at 3.57 Å) and 1 Rb at 3.38 Å", "Se3": "3 Pu (2 at 2.91 and 1 at 2.92 Å) and 3 Rb (2 at 3.54 and 1 at 3.64 Å)"}, "lowest_mixture_of_other_formulas": [{"formula": "RbPuSe2", "space_group": "R-3m", "share_of_atoms": 0.458, "formation_energy_eV_per_atom": -1.82, "structure_is_by_analogy": true}, {"formula": "Tl4PuSe4", "space_group": "C2/m", "share_of_atoms": 0.281, "formation_energy_eV_per_atom": -0.864, "structure_is_from": "Alexandria"}, {"formula": "RbTlSe2", "space_group": "I4/mcm", "share_of_atoms": 0.167, "formation_energy_eV_per_atom": -0.816, "structure_is_by_analogy": true}, {"formula": "RbPu2Se6", "space_group": "Immm", "share_of_atoms": 0.094, "formation_energy_eV_per_atom": -1.411, "structure_is_by_analogy": true}], "energy_above_that_mixture_meV_per_atom": 31}, "structure": {"cell": {"a": 8.485, "b": 4.304, "c": 10.441, "beta": 95.08}, "sites": [["Rb", "2e", 0.0901, 0.25, 0.1802], ["Tl", "2e", 0.7542, 0.25, 0.5052], ["Pu", "2e", 0.4125, 0.25, 0.8315], ["Se", "2e", 0.1392, 0.25, 0.6763], ["Se", "2e", 0.4708, 0.25, 0.3072], ["Se", "2e", 0.6968, 0.25, 0.0105]], "relaxed_in": "r²SCAN+rVV10", "before_relaxation": {"source": "a calculated one from the Alexandria database", "space_group": "P2_1/m", "cell": {"a": 8.568, "b": 4.301, "c": 10.919, "beta": 94.93}, "sites": [["Rb", "2e", 0.0886, 0.25, 0.1764], ["Tl", "2e", 0.7492, 0.25, 0.488], ["Pu", "2e", 0.4162, 0.25, 0.8386], ["Se", "2e", 0.1443, 0.25, 0.6869], ["Se", "2e", 0.467, 0.25, 0.2957], ["Se", "2e", 0.6923, 0.25, 0.0108]]}}, "notes_on_the_results": {"notes": ["Through its 6 Se, Tl shares edges with 6 Tl and 3 Pu, and corners with 3 Pu. Through its 6 Se, Pu shares edges with 3 Tl and 4 Pu, and corners with 3 Tl. That count leaves out Rb.", "The strongest bonds, judged by their lengths, form layers, and the shortest contact between those is Tl–Se at 3.57 Å.", "Its gap is called direct or indirect in the zone of the magnetic cell, which is twice as large as the crystal's primitive cell and folds its bands. r²SCAN puts the filled 5f levels of plutonium too high and the empty ones too low, so the real gap may be much wider than r²SCAN's.", "Spin–orbit coupling changes the gap by at most a third, and on average narrows the direct gaps by under a third of the least one, so the bands are taken not to be inverted by it. Its band edges weren't searched for again with spin–orbit coupling, so its gap with that may be too wide."]}, "run_times": {"relaxation_and_ground_state": ["The learned potential PET-OMat, first guess at the structure, which DFT may not use (12 atoms): 6 s on 4 vCPUs (AMD EPYC).", "r²SCAN+rVV10 single point, 6 runs (12 atoms, spin-polarised): from 88 s to 5.6 min (both of those: 36 k-points, light settings) on 4 vCPUs (Intel Xeon), summing to 16 min.", "r²SCAN+rVV10 single point, 11 runs (spin-polarised): from 52 s to 7.6 min (both of those: 24 atoms, 18 k-points, light settings) on 16 vCPUs (Intel Xeon), summing to 21 min.", "r²SCAN+rVV10 relaxation, 2 runs (12 atoms, spin-polarised): 3.2 min (48 k-points, 11 steps) and 6.5 min (108 k-points, 8 steps) on 16 vCPUs.", "r²SCAN+rVV10 single point with band energies, 4 runs (24 atoms, spin-polarised): from 2.0 min (60 k-points, bands at 30 k-points) to 3.6 min (60 k-points, bands at 31 k-points) on 16 vCPUs (Intel Xeon), summing to 11 min.", "r²SCAN+rVV10+SOC single point with band energies (24 atoms, 18 k-points, bands at 16 k-points): 21 min on 16 vCPUs (Intel Xeon).", "Together these used 18 vCPU-hours."]}}